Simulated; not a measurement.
{"formula": "AgC2N3", "space_group": "Pnma", "property": "lattice thermal conductivity", "of": {"temperature_K": 300}, "method": {"name": "harmonic phonons by finite displacements in r²SCAN+rVV10", "program": "Our DFT code for the forces and phonopy 4.13 for the interpolation, with our own scripts for the force constants and sums", "known_error": "In our tests of r²SCAN, 11 of 136 crystals with a measured structure had an imaginary mode, and in 7 crystals whose lowest mode was at 20i to 73i cm⁻¹, VASP's lay within 9 cm⁻¹ of it."}, "notes": ["Wavevectors q are in the reciprocal axes of the conventional cell.", "The remaining notes are on the crystal's structure and ground state.", "The gap in r²SCAN+rVV10 is typically 20 to 30% too narrow, by our tests."], "caution": "The crystal's structure or ground state is in some doubt; see the notes after the results.", "values": {"conductivity_W_per_m_K": null}, "structure": {"cell": {"a": 16.017, "b": 3.399, "c": 6.049}, "sites": [["Ag", "4c", 0.0815, 0.25, 0.103], ["C", "4c", 0.2753, 0.25, 0.9806], ["C", "4c", 0.4109, 0.25, 0.1092], ["N", "4c", 0.2025, 0.25, 0.972], ["N", "4c", 0.3553, 0.25, 0.9564], ["N", "4c", 0.4675, 0.25, 0.2307]], "relaxed_in": "r²SCAN+rVV10", "starting_structure": "a calculated one from the Materials Project"}, "ground_state": {"method": "r²SCAN+rVV10", "program": "our DFT code", "energy_above_hull_meV_per_atom": 423, "magnetic_order": "none"}, "notes_on_the_results": {"notes": ["No conductivity was calculated, since the Boltzmann equation needs every phonon to be real.", "There are imaginary modes at 4 of the 8 wavevectors that were calculated. The lowest calculated mode is 66i cm⁻¹ at q = (0, 0, 1/2). It has 96% of its kinetic energy on N, and moves the atoms mostly along b. N moves furthest. So the crystal would distort at 0 K, unless zero-point motion prevents it. Heat can make such a structure stable, which harmonic phonons can't show.", "The remaining notes are on the crystal's structure and ground state.", "Another structure of this formula, one from the Materials Project in space group P3_121, lies 11 meV per atom below the crystal."]}, "run_times": {"this_property": ["Our DFT code, r²SCAN+rVV10 single point (24 atoms, 48 k-points): 24 s on 4 vCPUs (AMD EPYC).", "Our DFT code, r²SCAN+rVV10 single point, 97 runs: from 7 s (24 atoms, 48 k-points) to 28 s (48 atoms, 24 k-points) on 16 vCPUs (AMD EPYC), summing to 34 min.", "Our DFT code, r²SCAN DFPT permittivity and Born charges with their ground state (24 atoms, 30 k-points, further k-points of its own for the field's response): 26 s on 16 vCPUs (AMD EPYC).", "phonopy, phonon spectrum and thermal properties from given force constants (24 atoms): 4 s on 4 vCPUs (AMD EPYC).", "phonopy, phonon density of states from given force constants (24 atoms): 2 s on 4 vCPUs (AMD EPYC).", "Together these used 9.1 vCPU-hours."]}}